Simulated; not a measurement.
{"formula": "Mn2Te3O8", "space_group": "C2/c", "property": "electric field gradients and quadrupole couplings", "method": {"name": "r²SCAN+U (U = 1.7 eV on Mn)", "program": "dft", "known_error": "In our tests on 74 crystals, none a known magnet or with a U, 83 quadrupole couplings lay typically 10% from the measured ones, but small ones can be far off, and in four salts with nearly degenerate d orbitals Fe's Mössbauer splittings were mostly 1.6 to 3 times too large."}, "notes": ["The gradients are for atoms at rest. Vzz is the tensor's principal value of largest size. A coupling is the size of eQVzz/h, for the isotope's tabulated quadrupole moment Q (Stone, IAEA, INDC(NDS)-0833, 2021). A site's number counts its element's sites in the structure's order.", "Spin–orbit coupling is left out, which can move the gradients at and beside Te. In our tests it moved some heavy elements' by next to nothing, and Bi's in Bi₂Se₃ by over half.", "The gradients are those of the magnetic state, whose order, uneven filling of the orbitals or slight distortion can give a site a gradient or an asymmetry that the structure's symmetry forbids. Where it makes a site's atoms differ, the largest is given. An NQR line leaves out the hyperfine field of that order, which would split it.", "The remaining notes are on the crystal's structure and ground state.", "In our tests on oxides, the gap in r²SCAN with a U missed measured ones by 0.5 eV on average, and was about as often too wide as too narrow.", "r²SCAN+U can choose the wrong magnetic order, or give one to a crystal that really has none."], "values": {"sites": {"Mn": {"Vzz_1e21_V_per_m2": -2.14, "asymmetry": 0.33, "Vzz_axis": "towards a neighbouring O", "isotope": "55Mn", "quadrupole_coupling_size_MHz": 17.1, "highest_NQR_line_MHz": 5.02}, "Te1": {"Vzz_1e21_V_per_m2": -53.5, "asymmetry": 0.75}, "Te2": {"Vzz_1e21_V_per_m2": -49.6, "asymmetry": 0.32}, "O1": {"Vzz_1e21_V_per_m2": 11.8, "asymmetry": 0.09, "isotope": "17O", "quadrupole_coupling_size_MHz": 7.32, "highest_NQR_line_MHz": 2.19}, "O2": {"Vzz_1e21_V_per_m2": 9.55, "asymmetry": 0.78, "isotope": "17O", "quadrupole_coupling_size_MHz": 5.91, "highest_NQR_line_MHz": 1.62}, "O3": {"Vzz_1e21_V_per_m2": 10.6, "asymmetry": 0.3, "isotope": "17O", "quadrupole_coupling_size_MHz": 6.54, "highest_NQR_line_MHz": 1.93}, "O4": {"Vzz_1e21_V_per_m2": 10.1, "asymmetry": 0.31, "isotope": "17O", "quadrupole_coupling_size_MHz": 6.25, "highest_NQR_line_MHz": 1.84}}}, "structure": {"cell": {"a": 12.933, "b": 5.411, "c": 11.917, "beta": 97.97}, "sites": [["Mn", "8f", 0.2294, 0.1991, 0.3511], ["Te", "4e", 0, 0.8606, 0.25], ["Te", "8f", 0.1378, 0.1878, 0.0573], ["O", "8f", 0.0762, 0.0756, 0.3528], ["O", "8f", 0.1157, 0.113, 0.6416], ["O", "8f", 0.1967, 0.3598, 0.1874], ["O", "8f", 0.239, 0.4848, 0.9722]], "relaxed_in": "r²SCAN+U (U = 1.7 eV on Mn)", "starting_structure": "a calculated one from the Materials Project"}, "ground_state": {"method": "r²SCAN+U", "program": "dft", "energy_above_hull_meV_per_atom": 0, "magnetic_order": "antiferromagnetic"}, "notes_on_the_results": {"notes": ["By Löwdin's projections, Mn's d orbitals hold 5.21 electrons, and dxy + dx²−y² − (dxz + dyz)/2 − dz² is −0.01, with z along the axis of Vzz. These counts move charge from anions to cations, so they compare only between sites with like neighbours, and to about 0.03 electron. A positive imbalance makes Vzz more positive, but uneven p orbitals, which aren't counted, often outweigh it."]}, "run_times": {"this_property": ["r²SCAN+U single point with electric field gradients (52 atoms, 48 k-points, spin-polarised): 94 s on 16 vCPUs (AMD EPYC).", "r²SCAN+U single point (52 atoms, 48 k-points, spin-polarised): 2.0 min on 16 vCPUs (AMD EPYC).", "Together these used 57 vCPU-minutes."]}}